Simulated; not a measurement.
{"formula": "NiMnP2O7", "space_group": "C2", "property": "surface energy and band edges", "of": {"face": "(2 0 -1)", "termination": "half a plane of O, with O at 0.65 Å and O at 0.96 Å beneath it as cut"}, "method": {"name": "r²SCAN+U (U = 2.4 eV on Ni and 1.7 eV on Mn) on a slab", "program": "dft"}, "notes": ["The cut leaves half of one plane on each side, and a face that ends in a whole plane can have very different values.", "The cut breaks 4.8 Mn–O (2.45 Å), 4.8 Ni–O (2.11 Å) and 2.4 P–O (1.59 Å) bonds per nm², for the two new faces together.", "With a U, the d or f electrons at a face may have several states, and no other was sought.", "The slab is bare and stoichiometric. A learned potential (PET-OMat) chose its cut and starting positions, from which r²SCAN+U relaxed it, with its middle held.", "The remaining notes are on the crystal's structure and ground state.", "In our tests on oxides, the gap in r²SCAN with a U missed measured ones by 0.5 eV on average, and was about as often too wide as too narrow.", "r²SCAN+U can choose the wrong magnetic order, or give one to a crystal that really has none."], "caution": "Some of these results are doubtful; see the notes after them.", "structure": {"cell": {"a": 6.536, "b": 8.378, "c": 4.507, "beta": 102.61}, "sites": [["Ni", "2a", 0, 0, 0], ["Mn", "2a", 0, 0.3781, 0], ["P", "4c", 0.2157, 0.6757, 0.4094], ["O", "2b", 0, 0.6331, 0.5], ["O", "4c", 0.1265, 0.1837, 0.2872], ["O", "4c", 0.2023, 0.8316, 0.2365], ["O", "4c", 0.2461, 0.5313, 0.2155]], "relaxed_in": "r²SCAN+U (U = 2.4 eV on Ni and 1.7 eV on Mn)", "starting_structure": "a calculated one from the Materials Project", "slab": {"atoms": 132, "thickness_A": 17.4, "surface_cell": {"a": 8.38, "b": 9.91, "gamma": 90.0}}}, "values": {"surface_energy_J_per_m2": null, "ionisation_energy_eV": null, "electron_affinity_eV": null}, "ground_state": {"method": "r²SCAN+U", "program": "dft", "energy_above_hull_meV_per_atom": 0, "magnetic_order": "antiferromagnetic"}, "notes_on_the_results": {"notes": ["More than 3.5 Å below the face, neighbouring atoms move 0.5 Å against each other as the slab relaxes, so it may no longer be a piece of this crystal. So its figures are unreliable, and none is given as a value."], "on_the_method": {"known_error": "None applies, since it gives no value."}}, "run_times": {"this_property": ["The learned potential PET-OMat, first guess at the structure, which DFT may not use (22 atoms): 13 s on 4 vCPUs (Intel Xeon).", "The learned potential PET-OMat, screening and relaxations of candidate slabs, 7 runs: from 8 s (at most 96 atoms) to 12 min (at most 96 atoms, 9 faces) on 16 vCPUs, summing to 34 min.", "r²SCAN+U single point, 17 runs (spin-polarised): from 10 s (22 atoms, 64 k-points) to 76 min (198 atoms, 6 k-points, cell with vacuum) on 16 vCPUs (Intel Xeon), summing to 2.8 h.", "r²SCAN+U single point, 4 runs (22 atoms, spin-polarised): from 19 s (60 k-points) to 63 s (72 k-points) on 4 vCPUs, summing to 2.9 min.", "r²SCAN+U single point (198 atoms, 30 k-points, spin-polarised, cell with vacuum): 67 min on 32 vCPUs (Intel Xeon).", "r²SCAN+U relaxation in a fixed cell, 6 runs (4 k-points, spin-polarised, cell with vacuum): from 2.0 min (88 atoms, 7 steps) to 20 min (198 atoms, 8 steps) on 16 vCPUs (Intel Xeon), summing to 42 min.", "r²SCAN+U single point with band energies, 3 runs (spin-polarised, cell with vacuum): from 13 min (132 atoms, 9 k-points, bands at 17 k-points) to 35 min (198 atoms, 6 k-points, bands at 14 k-points) on 16 vCPUs (Intel Xeon), summing to 61 min.", "r²SCAN+U single point with band energies, 2 runs (22 atoms, bands at 1 k-point, spin-polarised): 23 s (24 k-points) and 45 s (45 k-points) on 4 vCPUs (Intel Xeon).", "HSE06 single point with band energies (22 atoms, 24 k-points, bands at 4 k-points, spin-polarised): 81 s on 16 vCPUs (Intel Xeon).", "HSE06 single point (88 atoms, 4 k-points, spin-polarised, cell with vacuum): 9.9 min on 16 vCPUs (Intel Xeon).", "Together these used 120 vCPU-hours.", "These runs were for 6 cuts of its faces together."]}}